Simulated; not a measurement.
{"series": "decomposition of an adsorbed fragment, as the crystal changes (reaction: SiH₃* → SiH₂* + H*; face: (001)-2×1; cover of the other sites: none; other atom's group: H; strain: that of growth on Si; at the two atoms of one dimer (Si–SiH₃ and Si–H))", "what_changes": "the crystal", "about": "These values are gathered from the members' own records, and the series may have further members that aren't given here. A pair of members is compared in the methods that have both. The methods disagree on it if two put it in opposite orders, each by more than any stated margin, and it's otherwise too close to tell if one is within that margin. Signs are counted likewise. A percentage is null where the mean size is within the margin. Agreement between methods doesn't show that they're right.", "quantities": [{"quantity": "the barrier from the lowest earlier minimum on the surface to the saddle, in eV", "methods_and_checks": ["Plane-wave PAW DFT on slabs in the DFT code, with no zero-point terms. A learned potential proposed the structures, r²SCAN+rVV10 converged them, and any other method is a single point on those. This sort of step missed our check against measurements. Against a barrier that we estimated from the measured lifetime of SiH₃ on Si(001) and an assumed prefactor, with zero-point terms added and the lowest of our mechanisms, r²SCAN+rVV10 was 0.34 eV too low (36% of its size). On the same structures the error was 0.34 eV (37%) in HSE06-D3(BJ), 0.53 eV (56%) in rev-vdW-DF2, 0.40 eV (43%) in RPBE. RPBE has no dispersion term, so can put a state that dispersion binds, as it does a large adsorbed molecule, far too high. The methods' agreement is therefore also counted without it."], "members": [{"member": "Si", "note": "Its own record lists a doubt. In one of its states a bare dimer is flat, and the methods disagree on what that costs.", "r²SCAN+rVV10": 0.84, "HSE06-D3(BJ)": 0.94, "rev-vdW-DF2": 0.98, "RPBE": 1.14}, {"member": "Si₀.₅Ge₀.₅", "note": "Its own record lists a doubt.", "r²SCAN+rVV10": 0.99, "HSE06-D3(BJ)": 1.11, "rev-vdW-DF2": 1.17, "RPBE": 1.29}], "agreement": {"margin": 0.03, "all methods but RPBE": {"on_each_member's_sign": {"agree": 2, "disagree": 0}, "on_each_pair's_order": {"agree": 1, "disagree": 0}}, "all methods": {"on_each_member's_sign": {"agree": 2, "disagree": 0}, "on_each_pair's_order": {"agree": 1, "disagree": 0}}, "HSE06-D3(BJ) against r²SCAN+rVV10": {"on_each_member's_sign": {"agree": 2, "disagree": 0}, "on_each_pair's_order": {"agree": 1, "disagree": 0}, "mean_difference": 0.11, "mean_absolute_difference_as_percent_of_the_mean_size": 12.0, "mean_absolute_difference_in_changes_between_members_as_percent_of_their_mean_size": 13.3}, "rev-vdW-DF2 against r²SCAN+rVV10": {"on_each_member's_sign": {"agree": 2, "disagree": 0}, "on_each_pair's_order": {"agree": 1, "disagree": 0}, "mean_difference": 0.16, "mean_absolute_difference_as_percent_of_the_mean_size": 17.5, "mean_absolute_difference_in_changes_between_members_as_percent_of_their_mean_size": 26.7}, "RPBE against r²SCAN+rVV10": {"on_each_member's_sign": {"agree": 2, "disagree": 0}, "on_each_pair's_order": {"agree": 1, "disagree": 0}, "mean_difference": 0.3, "mean_absolute_difference_as_percent_of_the_mean_size": 32.8, "mean_absolute_difference_in_changes_between_members_as_percent_of_their_mean_size": 0.0}}}, {"quantity": "the largest rise on the whole way from the reactants to the products, any desorption included, in eV", "methods_and_checks": ["Plane-wave PAW DFT on slabs in the DFT code, with no zero-point terms. A learned potential proposed the structures, r²SCAN+rVV10 converged them, and any other method is a single point on those. This sort of step missed our check against measurements. Against a barrier that we estimated from the measured lifetime of SiH₃ on Si(001) and an assumed prefactor, with zero-point terms added and the lowest of our mechanisms, r²SCAN+rVV10 was 0.34 eV too low (36% of its size). On the same structures the error was 0.34 eV (37%) in HSE06-D3(BJ), 0.53 eV (56%) in rev-vdW-DF2, 0.40 eV (43%) in RPBE. RPBE has no dispersion term, so can put a state that dispersion binds, as it does a large adsorbed molecule, far too high. The methods' agreement is therefore also counted without it."], "members": [{"member": "Si", "note": "Its own record lists a doubt. In one of its states a bare dimer is flat, and the methods disagree on what that costs.", "r²SCAN+rVV10": 0.84, "HSE06-D3(BJ)": 0.94, "rev-vdW-DF2": 0.98, "RPBE": 1.14}, {"member": "Si₀.₅Ge₀.₅", "note": "Its own record lists a doubt.", "r²SCAN+rVV10": 0.99, "HSE06-D3(BJ)": 1.11, "rev-vdW-DF2": 1.17, "RPBE": 1.29}], "agreement": {"margin": 0.03, "all methods but RPBE": {"on_each_member's_sign": {"agree": 2, "disagree": 0}, "on_each_pair's_order": {"agree": 1, "disagree": 0}}, "all methods": {"on_each_member's_sign": {"agree": 2, "disagree": 0}, "on_each_pair's_order": {"agree": 1, "disagree": 0}}, "HSE06-D3(BJ) against r²SCAN+rVV10": {"on_each_member's_sign": {"agree": 2, "disagree": 0}, "on_each_pair's_order": {"agree": 1, "disagree": 0}, "mean_difference": 0.11, "mean_absolute_difference_as_percent_of_the_mean_size": 12.0, "mean_absolute_difference_in_changes_between_members_as_percent_of_their_mean_size": 13.3}, "rev-vdW-DF2 against r²SCAN+rVV10": {"on_each_member's_sign": {"agree": 2, "disagree": 0}, "on_each_pair's_order": {"agree": 1, "disagree": 0}, "mean_difference": 0.16, "mean_absolute_difference_as_percent_of_the_mean_size": 17.5, "mean_absolute_difference_in_changes_between_members_as_percent_of_their_mean_size": 26.7}, "RPBE against r²SCAN+rVV10": {"on_each_member's_sign": {"agree": 2, "disagree": 0}, "on_each_pair's_order": {"agree": 1, "disagree": 0}, "mean_difference": 0.3, "mean_absolute_difference_as_percent_of_the_mean_size": 32.8, "mean_absolute_difference_in_changes_between_members_as_percent_of_their_mean_size": 0.0}}}, {"quantity": "the reaction energy, in eV", "methods_and_checks": ["Plane-wave PAW DFT on slabs in the DFT code, with no zero-point terms. A learned potential proposed the structures, r²SCAN+rVV10 converged them, and any other method is a single point on those. This sort of step missed our check against measurements. Against a barrier that we estimated from the measured lifetime of SiH₃ on Si(001) and an assumed prefactor, with zero-point terms added and the lowest of our mechanisms, r²SCAN+rVV10 was 0.34 eV too low (36% of its size). On the same structures the error was 0.34 eV (37%) in HSE06-D3(BJ), 0.53 eV (56%) in rev-vdW-DF2, 0.40 eV (43%) in RPBE. RPBE has no dispersion term, so can put a state that dispersion binds, as it does a large adsorbed molecule, far too high. The methods' agreement is therefore also counted without it."], "members": [{"member": "Si", "note": "Its own record lists a doubt. In one of its states a bare dimer is flat, and the methods disagree on what that costs.", "r²SCAN+rVV10": -0.9, "HSE06-D3(BJ)": -0.84, "rev-vdW-DF2": -0.76, "RPBE": -0.67}, {"member": "Si₀.₅Ge₀.₅", "note": "Its own record lists a doubt.", "r²SCAN+rVV10": -0.67, "HSE06-D3(BJ)": -0.61, "rev-vdW-DF2": -0.5, "RPBE": -0.45}], "agreement": {"margin": 0.03, "all methods but RPBE": {"on_each_member's_sign": {"agree": 2, "disagree": 0}, "on_each_pair's_order": {"agree": 1, "disagree": 0}}, "all methods": {"on_each_member's_sign": {"agree": 2, "disagree": 0}, "on_each_pair's_order": {"agree": 1, "disagree": 0}}, "HSE06-D3(BJ) against r²SCAN+rVV10": {"on_each_member's_sign": {"agree": 2, "disagree": 0}, "on_each_pair's_order": {"agree": 1, "disagree": 0}, "mean_difference": 0.06, "mean_absolute_difference_as_percent_of_the_mean_size": 7.6, "mean_absolute_difference_in_changes_between_members_as_percent_of_their_mean_size": 0.0}, "rev-vdW-DF2 against r²SCAN+rVV10": {"on_each_member's_sign": {"agree": 2, "disagree": 0}, "on_each_pair's_order": {"agree": 1, "disagree": 0}, "mean_difference": 0.155, "mean_absolute_difference_as_percent_of_the_mean_size": 19.7, "mean_absolute_difference_in_changes_between_members_as_percent_of_their_mean_size": 13.0}, "RPBE against r²SCAN+rVV10": {"on_each_member's_sign": {"agree": 2, "disagree": 0}, "on_each_pair's_order": {"agree": 1, "disagree": 0}, "mean_difference": 0.225, "mean_absolute_difference_as_percent_of_the_mean_size": 28.7, "mean_absolute_difference_in_changes_between_members_as_percent_of_their_mean_size": 4.3}}}]}